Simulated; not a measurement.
{"formula": "Pa3NpN7", "space_group": "Cmcm", "property": "band gap", "method": {"name": "HSE06, without phonons or spin–orbit coupling", "program": "dft", "known_error": "We have no test on such magnets, and in our tests on four magnetic dioxides of actinides HSE06 missed the measured gap by 0.3 eV on average."}, "notes": ["The least direct gap is taken within one spin.", "HSE06's band edges were sought on its k-mesh, at points where the ground state's bands lie at or near their edges, and where its own levels pointed to a narrower gap. So a place that symmetry doesn't fix is usually taken from those bands, and is only rough.", "Spin–orbit coupling, which is left out, splits a partly filled f shell, and may change this gap markedly.", "Coordinates of k are in the reciprocal axes of the conventional cell.", "The remaining notes are on the crystal's structure and ground state.", "Few compounds of Pa have been made, so a missing competing phase is likelier than usual.", "A partly filled 5f shell has several states in r²SCAN, and a calculation can end in one that is up to 0.1 eV per atom above the lowest, with another gap and another ranking of the magnetic orders.", "The ground state's moments on neptunium are the spins alone, without the orbital moments that spin–orbit coupling brings. The real moments on neptunium, and their order, may be quite different, or they may vanish.", "r²SCAN puts the filled 5f levels of neptunium too high and the empty ones too low, so the real gap may be much wider than r²SCAN's.", "r²SCAN can choose the wrong magnetic order, or give one to a crystal that really has none."], "caution": "The crystal's structure or ground state is in some doubt; see the notes after the results.", "structure": {"cell": {"a": 7.574, "b": 10.757, "c": 7.59}, "sites": [["Pa", "4a", 0, 0, 0], ["Pa", "8g", 0.2347, 0.2613, 0.25], ["Np", "4b", 0, 0.5, 0], ["N", "4c", 0, 0.1346, 0.25], ["N", "4c", 0, 0.4072, 0.25], ["N", "4c", 0, 0.8716, 0.25], ["N", "16h", 0.2188, 0.3755, 0.5241]], "relaxed_in": "r²SCAN", "starting_structure": "a calculated one from the Alexandria database"}, "values": {"band_gap_eV": 2.21, "gap_type": "indirect, but nearly direct", "valence_top_at": "zone-boundary point k = (0, 1, 0)", "conduction_bottom_at": "near k = (0, 0.59, 0)", "least_direct_gap_eV": 2.23, "least_direct_gap_at": "zone-boundary point k = (0, 1, 0)", "band_gap_with_spin_orbit_eV": null}, "ground_state": {"method": "r²SCAN", "program": "dft", "energy_above_hull_meV_per_atom": 6, "band_gap_eV": 1.37, "band_gap_with_spin_orbit_eV": 1.16, "magnetic_order": "ferromagnetic", "kind_of_order_is_decided_in_this_method": false}, "notes_on_the_results": {"notes": ["At their nearest, the two edges' k-points lie 0.24 Å⁻¹ apart.", "Both edges belong to the majority spin.", "HSE06 with spin–orbit coupling isn't set up here for magnets. The change that the coupling makes in r²SCAN would leave a gap of 1.99 eV, but what it does to this partly filled shell there needn't hold in HSE06.", "The remaining notes are on the crystal's structure and ground state.", "The magnetic order is undecided, since the lowest states are too close to rank with confidence."]}, "run_times": {"this_property": ["HSE06 single point with band energies, 2 runs (22 atoms, 36 k-points, bands at 6 k-points, spin-polarised): 7.5 to 10 min each on 16 vCPUs (Intel Xeon).", "PBEsol+U single point, 2 runs (22 atoms, 8 k-points, spin-polarised): 27 to 39 s each on 4 vCPUs (Intel Xeon).", "PBEsol+U search for the lowest filling of the orbitals (22 atoms, 8 k-points, spin-polarised, light settings): 40 s on 4 vCPUs (Intel Xeon).", "Together these used 4.8 vCPU-hours."]}}